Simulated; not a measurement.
{"formula": "K2Te", "space_group": "Fm-3m", "property": "surface energy and band edges", "of": {"face": "(3 3 1)", "termination": "K, with Te at 0.47 Å beneath it as cut"}, "method": {"name": "r²SCAN+rVV10 on a slab, with HSE06 for the band edges that are marked so", "program": "dft", "known_error": "In our tests on ten faces, ionisation energies were on average 0.4 eV off in HSE06 and 0.8 in r²SCAN, and up to 1.1 and 1.7 too low (MgO), and seven faces' affinities 0.3 and 0.4 eV off on average, and up to 0.9 and 1.2; the surface energy is untested."}, "notes": ["The band edges are the crystal's own, and leave out the face's states in the gap.", "The cut breaks 8.4 K–Te (3.52 Å) bonds per nm², for the two new faces together.", "The slab is bare and stoichiometric. A learned potential (PET-OMat) chose its cut and starting positions, from which r²SCAN+rVV10 relaxed it, with its middle held. A reconstruction may have been missed.", "The remaining notes are on the crystal's structure and ground state.", "The gap in r²SCAN+rVV10 is typically 20 to 30% too narrow, by our tests.", "With spin–orbit coupling a gap in r²SCAN+rVV10 is usually too narrow, so it needn't be nearer the real one than the gap without."], "values": {"surface_energy_J_per_m2": 0.27, "ionisation_energy_eV": 4.23, "electron_affinity_eV": 1.69, "ionisation_energy_hse06_eV": 4.51, "electron_affinity_hse06_eV": 1.51, "gap_at_face_eV": 2.12, "filled_surface_states_above_valence_top_eV": 0.41, "tensile_surface_stress_averaged_over_directions_N_per_m": 0.1, "outer_atoms_move_out_from_slab_middle_A": {"K": -0.01}}, "structure": {"cell": {"a": 8.12}, "sites": [["K", "8c", 0.25, 0.25, 0.25], ["Te", "4a", 0, 0, 0]], "relaxed_in": "r²SCAN+rVV10", "starting_structure": "a measured one from the Crystallography Open Database", "slab": {"atoms": 33, "thickness_A": 20.5, "surface_cell": {"a": 5.74, "b": 12.84, "gamma": 77.1}}}, "ground_state": {"method": "r²SCAN+rVV10", "program": "dft", "energy_above_hull_meV_per_atom": 0, "magnetic_order": "none"}, "notes_on_the_results": {"notes": ["The values leave out spin–orbit coupling, which takes the crystal's gap from 2.54 to 2.33 eV, and can move both band edges."]}, "run_times": {"this_property": ["The learned potential PET-OMat, first guess at the structure, which DFT may not use (3 atoms): 9 s on 4 vCPUs (AMD EPYC).", "The learned potential PET-OMat, screening and relaxations of candidate slabs, 3 runs (at most 128 atoms): from 20 s (1 face) to 1.9 min (8 faces) on 16 vCPUs, summing to 2.9 min.", "r²SCAN+rVV10 relaxation in a fixed cell (9 atoms, 9 k-points, cell with vacuum, 3 steps): 12 s on 4 vCPUs (AMD EPYC).", "r²SCAN+rVV10 relaxation in a fixed cell, 7 runs (cell with vacuum): from 8 s (15 atoms, 9 k-points, 2 steps) to 27 s (33 atoms, 9 k-points, 4 steps) on 16 vCPUs (AMD EPYC), summing to 2.1 min.", "r²SCAN+rVV10 single point, 12 runs: from 7 s (3 atoms, 96 k-points) to 31 s (30 atoms, 3 k-points, cell with vacuum) on 4 vCPUs (AMD EPYC), summing to 3.2 min.", "r²SCAN+rVV10 single point, 4 runs (8 k-points, cell with vacuum): from 18 s (24 atoms) to 34 s (42 atoms) on 16 vCPUs (AMD EPYC), summing to 1.7 min.", "r²SCAN+rVV10 single point with band energies, 4 runs (cell with vacuum): from 8 s (15 atoms, 16 k-points, bands at 12 k-points) to 77 s (42 atoms, 8 k-points, bands at 18 k-points) on 16 vCPUs (AMD EPYC), summing to 2.8 min.", "r²SCAN+rVV10 single point with band energies (3 atoms, 4×4×4 k-mesh, bands at 1 k-point): 5 s on 4 vCPUs (AMD EPYC).", "HSE06 single point with band energies (3 atoms, 4×4×4 k-mesh, bands at 1 k-point): 6 s on 16 vCPUs (AMD EPYC).", "HSE06 single point, 4 runs (cell with vacuum): from 12 s (9 atoms, 9 k-points) to 53 s (30 atoms, 3 k-points) on 16 vCPUs (AMD EPYC), summing to 2.0 min.", "Together these used 3.3 vCPU-hours.", "These runs were for 4 cuts of its faces together."]}}